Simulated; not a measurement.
{"formula": "Sr2Ge3O8", "space_group": "C2/m", "property": "core-level shift in X-ray photoemission", "of": {"line": "O 1s", "reference": "IrO₂, in space group 136"}, "method": {"name": "r²SCAN without spin–orbit coupling, with a core electron taken out of one atom in a supercell of 78 atoms, and the valence electrons relaxed (ΔSCF). Our own script subtracts the reference crystal's result", "program": "VASP 6.6.1, with our DFT code and pydefect 0.10.1 for a charged supercell's images", "known_error": "In our tests on 16 lines of oxides with a gap, 11 shifts were 0.4 to 1.5 eV above the measured ones, by 1.1 on average, and the others, which were Ti's and those of the narrow-gap Bi₂O₂Se, were up to 0.8 below them."}, "notes": ["The hole leaves the supercell charged. The screening part includes a correction of +0.61 eV for its periodic images, with the electrons' permittivity of 3.2 to 3.5 that our DFT code gives in r²SCAN.", "Counted from the valence band's top, as the known error's measurements of such crystals are too, a shift tells as much of that top as of the atom's charge. Counted from the Fermi level, as most spectra are, the line would lie higher by up to that top's real distance from the conduction band. The top is r²SCAN's, whose error differs between kinds of state, so a small shift between two crystals with unlike tops may be the functional's.", "The sites of O are numbered as the structure lists them, and a value without a site is the mean over its atoms.", "A positive shift is a higher binding energy than the reference's. The initial-state part is from the level's depth in the ground state, and the screening part is positive where the hole is screened less well than in the reference. Satellites, vibrations and surfaces are left out.", "The level's depth is from the crystal's own cell, and the screening part from two runs of the supercell with the same settings, with the hole and without. There the hole's atom is a species of its own, and the others may have softer PAW files.", "The reference was calculated at its measured structure.", "The remaining notes are on the crystal's structure and ground state.", "The gap in r²SCAN is typically 20 to 30% too narrow, by our tests."], "values": {"binding_energy_from_the_valence_band_top_eV": 528.38, "binding_energy_shift_eV": -1.62, "initial_state_part_eV": -3.51, "screening_part_eV": 1.89, "binding_energy_from_the_valence_band_top_by_site_eV": {"O1": 528.51, "O2": 528.33, "O3": 528.34}, "binding_energy_shift_by_site_eV": {"O1": -1.49, "O2": -1.67, "O3": -1.66}, "initial_state_part_by_site_eV": {"O1": -3.18, "O2": -3.59, "O3": -3.64}, "screening_part_by_site_eV": {"O1": 1.69, "O2": 1.92, "O3": 1.98}, "counted_from": "the valence band's top", "reference_counted_from": "the Fermi level"}, "structure": {"cell": {"a": 11.768, "b": 5.973, "c": 4.969, "beta": 109.83}, "sites": [["Sr", "4i", 0.2778, 0, 0.8312], ["Ge", "2a", 0, 0, 0], ["Ge", "4h", 0, 0.2639, 0.5], ["O", "4i", 0.0936, 0, 0.3969], ["O", "4i", 0.3983, 0, 0.5256], ["O", "8j", 0.0904, 0.218, 0.8828]], "relaxed_in": "r²SCAN", "starting_structure": "a calculated one from the Alexandria database"}, "ground_state": {"method": "r²SCAN", "program": "our DFT code", "energy_above_hull_meV_per_atom": 51, "magnetic_order": "none"}, "run_times": {"this_property": ["Our DFT code, r²SCAN DFPT permittivity and Born charges with their ground state (13 atoms, 60 k-points, further k-points of its own for the field's response): 12 s on 16 vCPUs (AMD EPYC).", "pydefect, image-charge correction: 1 s on 4 vCPUs (AMD EPYC).", "Its runs, timed or not, include those on its reference."]}}